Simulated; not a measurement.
{"formula": "V4OF11", "space_group": "P-1", "property": "effective masses", "method": {"name": "r²SCAN+U without spin–orbit coupling or phonons, as the bare bands' conductivity masses, averaged over each edge's carriers at 300 K", "program": "The DFT code and BoltzTraP2 26.3.1"}, "notes": ["A carrier's mass is the harmonic mean over directions.", "The distance to the next band is the least at one k-point, among the states within 0.1 eV of the edge.", "A density-of-states mass is that of one band with both spins which would hold as many carriers.", "The moments are held in their order, which a real crystal may have lost at 300 K. Another order, even of nearly the same energy, can halve or double a heavy mass.", "Values are capped at 50 mₑ. A heavier mass is only rough, and the interpolation's noise can make it far too light.", "The calculated cell is nearly 4 copies of a smaller one. That folds the bands, so the next band can be the same one, brought from another wavevector.", "These masses can depend strongly on the U, and with the same U two codes differed by a quarter in one of our tests. Real carriers in such a crystal may hop as small polarons, which are left out.", "The remaining notes are on the crystal's structure and ground state.", "In our tests on five chlorides and bromides, the gap in r²SCAN with a U was up to 1.5 eV too narrow. We have tested no fluoride, whose gap may be several eV too narrow.", "r²SCAN+U can choose the wrong magnetic order, or give one to a crystal that really has none."], "caution": "Some of these results are doubtful; see the notes after them.", "values": {"electron_mass_mₑ": "over 50", "electron_masses_by_direction_mₑ": {"at 14° from the normal to the ac plane": 28, "at 14° from a": "over 50", "normal to the ab plane": "over 50"}, "electron_density_of_states_mass_mₑ": 11, "effective_density_of_conduction_states_at_300_K_per_cm3": 9.2e+20, "distance_to_the_next_conduction_band_of_its_spin_eV": 0.12, "distance_to_the_conduction_bottom_of_the_other_spin_eV": 1.03, "hole_mass_mₑ": 9.7, "hole_masses_by_direction_mₑ": {"at 20° from b": 6.2, "at 13° from [1−10]": 6.7, "normal to the ab plane": "over 50"}, "hole_density_of_states_mass_mₑ": 4.1, "effective_density_of_valence_states_at_300_K_per_cm3": 2.1e+20, "distance_to_the_next_valence_band_of_its_spin_eV": 0.06, "distance_to_the_valence_top_of_the_other_spin_eV": "over 3"}, "structure": {"cell": {"a": 5.095, "b": 5.345, "c": 16.953, "alpha": 88.81, "beta": 81.85, "gamma": 61.47}, "sites": [["V", "1a", 0, 0, 0], ["V", "1g", 0, 0.5, 0.5], ["V", "2i", 0.2336, 0.3552, 0.1238], ["V", "2i", 0.2507, 0.8774, 0.625], ["V", "2i", 0.4958, 0.7443, 0.2503], ["O", "2i", 0.0947, 0.1766, 0.0841], ["F", "2i", 0.0117, 0.1779, 0.5622], ["F", "2i", 0.0171, 0.7032, 0.068], ["F", "2i", 0.0596, 0.9628, 0.2842], ["F", "2i", 0.0659, 0.4759, 0.7831], ["F", "2i", 0.0687, 0.6495, 0.5914], ["F", "2i", 0.4215, 0.7735, 0.9623], ["F", "2i", 0.4265, 0.5784, 0.1616], ["F", "2i", 0.4415, 0.0965, 0.6587], ["F", "2i", 0.4304, 0.286, 0.4653], ["F", "2i", 0.4867, 0.06, 0.188], ["F", "2i", 0.5051, 0.4308, 0.3133]], "relaxed_in": "r²SCAN+U (U = 1 eV on V)", "starting_structure": "a calculated one from the Materials Project"}, "ground_state": {"method": "r²SCAN+U", "program": "dft", "energy_above_hull_meV_per_atom": 0, "magnetic_order": "ferromagnetic", "kind_of_order_is_decided_in_this_method": false}, "notes_on_the_results": {"notes": ["Electrons: 27.8 mₑ at 14° from the normal to the ac plane, 85 at 14° from a and 18000 normal to the ab plane, with a harmonic mean of 63. Their density-of-states mass, that of one band with both spins which would hold as many carriers as all their valleys do, is 11.1 mₑ. At the edge's own wavevector, the next band of its spin lies 0.20 eV higher. Among the states within 0.1 eV of the edge, that vertical distance falls to about 0.12 eV. The other spin's edge lies about 1.03 eV higher.", "Holes: 6.24 mₑ at 20° from b, 6.67 at 13° from [1−10] and 1400 normal to the ab plane, with a harmonic mean of 9.65. Their density-of-states mass, that of one band with both spins which would hold as many carriers as all their valleys do, is 4.08 mₑ. At the edge's own wavevector, the next band of its spin lies 0.14 eV lower. Among the states within 0.1 eV of the edge, that vertical distance falls to about 0.06 eV. The other spin's edge lies about 3.03 eV lower.", "The gap of these bands, 1.12 eV, is well under HSE06's, 2.90, but HSE06 can overstate the gaps of such compounds, so either may be the nearer.", "The remaining notes are on the crystal's structure and ground state.", "The magnetic order is undecided, since the lowest states are too close to rank with confidence."], "on_the_method": {"known_error": "We have no test on magnets or on bands as narrow as its electrons' and holes', whose masses depend strongly on the functional and the U, and whose real carriers often hop as small polarons."}}, "run_times": {"this_property": ["r²SCAN+U single point with band energies, 5 runs (32 atoms, 128 k-points, spin-polarised): from 30 s (bands at 1 k-point) to 2.0 min (bands at 320 k-points) on 16 vCPUs, summing to 7.0 min.", "BoltzTraP2, band interpolation and Boltzmann transport (32 atoms, 17 bands, 247 irreducible k-points): 5 s on 4 vCPUs (AMD EPYC).", "Together these used 1.9 vCPU-hours."]}}